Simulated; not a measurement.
{"formula": "AgCuPO4", "space_group": "I-4", "property": "lattice thermal conductivity", "of": {"temperature_K": 300}, "method": {"name": "the phonons' Boltzmann equation with three-phonon, four-phonon and isotope scattering but none by spins, and wave-like tunnelling between branches, on forces from r²SCAN", "program": "The DFT code, phono3py 4.13 and FourPhonon 1.3, with our own scripts for the force constants", "known_error": "In our test of r²SCAN near 300 K on 44 crystals that are bonded in three dimensions, it lay typically 13% above single crystals' measured values and 50% above polycrystals', and one in ten was off by a factor of 2. None of those was a metal or a magnet, or held hydrogen."}, "notes": ["The crystal is taken as perfectly ordered, and any mixing of its elements on one kind of site, as in a solid solution, would usually lower the conductivity, and greatly if their masses differ widely.", "The conductivity is a mean over directions, for the perfect lattice as it is at 0 K, whether or not that survives to this temperature.", "The force constants were fitted to the forces in 50 randomly displaced supercells, with Born charges found by perturbation theory with PBEsol+U, on the crystal as relaxed in that, with a U of 7 eV on Cu.", "The strongest bonds set the cubic forces' share, which says little of a loosely held atom.", "The carriers' medians are weighted by the heat that each mode carries, and that of the free path needn't be the product of the other two. These medians follow whichever modes still carry the heat, so more scattering can raise them.", "The carriers' speed along a direction is only its part that way, and the figures that name no direction are of the mean.", "Branches are counted from the lowest at each wavevector.", "The phonons' mesh has 1,458 wavevectors, and a listed mode's share of the heat is that of all its equivalent wavevectors together. The modes nearest Γ also stand for the longer waves that the mesh misses, so their shares, and those of the lowest frequencies, depend on the mesh. The four-phonon rates are sampled at random, so the lifetime and share of a mode that is scattered mostly that way can be far off.", "Tunnelling between branches is in the conductivity, and is left out of the shares of the heat and of the medians.", "The heat capacity and the diffusivity too are the vibrations' alone.", "Wavevectors q are in the reciprocal axes of the conventional cell.", "The remaining notes are on the crystal's structure and ground state.", "r²SCAN binds monovalent Cu in oxides too weakly against divalent Cu and the metal, by about 0.1 eV for each Cu atom in our test against measurement. So it makes Cu₂O unstable against CuO and Cu, though the real one is stable.", "r²SCAN can choose the wrong magnetic order, or give one to a crystal that really has none."], "caution": "The crystal's structure or ground state is in some doubt; see the notes after the results.", "structure": {"cell": {"a": 5.528, "c": 5.864}, "sites": [["Ag", "2a", 0, 0, 0], ["Cu", "2b", 0, 0, 0.5], ["P", "2c", 0, 0.5, 0.25], ["O", "8g", 0.1309, 0.3091, 0.3984]], "relaxed_in": "r²SCAN", "starting_structure": "a calculated one from the Alexandria database"}, "values": {"conductivity_W_per_m_K": 2.1, "conductivity_by_axis_W_per_m_K": {"a": 2.5, "b": 2.5, "c": 1.2}, "isotopically_pure_conductivity_W_per_m_K": 2.1, "conductivity_in_100_nm_grains_W_per_m_K": 1.6, "conductivity_by_axis_within_one_100_nm_grain_W_per_m_K": {"a": 2.0, "b": 2.0, "c": 0.81}, "frequency_below_which_heat_is_carried_in_100_nm_grains_cm-1": {"50%": 60, "90%": 202}, "percent_of_heat_by_the_lowest_three_branches_in_100_nm_grains": 66, "lattice_thermal_diffusivity_mm2_per_s": 0.88, "isochoric_heat_capacity_MJ_per_m3_K": 2.33, "heat_carriers": {"median_free_path_nm": 13, "median_speed_km_per_s": 2.1, "median_lifetime_ps": 5.0, "percent_of_heat_capacity_that_carries_half_the_heat": 0.83}, "heat_carriers_along_the_best_direction": {"median_speed_km_per_s": 1.6, "median_lifetime_ps": 4.2, "percent_of_heat_capacity_that_carries_half_the_heat": 0.74}, "heat_carriers_along_the_worst_direction": {"median_speed_km_per_s": 1.5, "median_lifetime_ps": 15, "percent_of_heat_capacity_that_carries_half_the_heat": 0.13}, "frequency_below_which_heat_is_carried_cm-1": {"50%": 46, "90%": 179}, "percent_of_heat_by_frequency_cm-1": {"0 to 50": 52, "50 to 100": 25, "100 to 150": 9, "150 to 200": 7, "200 to 250": 1, "250 to 300": 3, "over 300": 4}, "percent_of_heat_by_branch": {"1": 24, "2": 30, "3": 20, "4": 3, "5": 4, "6": 3, "7 to 21": 15}, "modes_that_carry_the_most_heat": [{"branch": 1, "at": "q = (1/9, 0, 0)", "equivalent_wavevectors": 4, "frequency_cm-1": 14, "speed_km_per_s": 2.1, "lifetime_ps": 100, "percent_of_heat": 5.6}, {"branch": 2, "at": "q = (1/9, 0, 0)", "equivalent_wavevectors": 4, "frequency_cm-1": 18, "speed_km_per_s": 2.7, "lifetime_ps": 52, "percent_of_heat": 4.8}, {"branch": 3, "at": "q = (1/9, 0, 1/9)", "equivalent_wavevectors": 8, "frequency_cm-1": 46, "speed_km_per_s": 5.3, "lifetime_ps": 7.1, "percent_of_heat": 4.4}, {"branch": 2, "at": "q = (1/9, 0, 1/9)", "equivalent_wavevectors": 8, "frequency_cm-1": 24, "speed_km_per_s": 2.5, "lifetime_ps": 32, "percent_of_heat": 4.2}, {"branch": 2, "at": "q = (0, 0, 1/9)", "equivalent_wavevectors": 2, "frequency_cm-1": 14, "speed_km_per_s": 2.2, "lifetime_ps": 110, "percent_of_heat": 3.0}, {"branch": 1, "at": "q = (0, 0, 1/9)", "equivalent_wavevectors": 2, "frequency_cm-1": 14, "speed_km_per_s": 2.2, "lifetime_ps": 110, "percent_of_heat": 3.0}, {"branch": 3, "at": "q = (1/9, 0, 0)", "equivalent_wavevectors": 4, "frequency_cm-1": 41, "speed_km_per_s": 5.9, "lifetime_ps": 5.5, "percent_of_heat": 2.5}, {"branch": 3, "at": "q = (1/9, 1/9, 1/9)", "equivalent_wavevectors": 8, "frequency_cm-1": 60, "speed_km_per_s": 5.1, "lifetime_ps": 4.2, "percent_of_heat": 2.1}], "heat_capacity_weighted_anharmonic_linewidth_percent_of_frequency": 3.7, "cubic_forces_at_classical_thermal_displacements_percent_of_harmonic": 15, "four_phonon_percent_of_heat_carrying_phonons_scattering": 21, "tunnelling_percent_of_conductivity": 10}, "ground_state": {"method": "r²SCAN", "program": "dft", "energy_above_hull_meV_per_atom": 31, "magnetic_order": "antiferromagnetic"}, "notes_on_the_results": {"notes": ["The forces are those of the antiferromagnetic state that was calculated, at 0 K. Its spins then have less symmetry than the crystal, so the fit averages the force constants over their domains, and misses the harmonic forces by 1.0%. Heat that the spins carry is left out, and so is their scattering of phonons. That scattering would lower the lattice's part, above all where the spins are disordered. In our test at 300 K, MnF₂, MnO and MnTe, and NiO and Fe₂O₃ with a U, came out at 0.7 to 1.4 times their measured conductivities, but Cr₂O₃ at 3.4 times.", "The conductivity would be 28% higher without four-phonon scattering, and unchanged in the relaxation-time approximation.", "Our own correction for the longest sound waves, which phono3py's mesh samples poorly, gives 13% of the conductivity.", "The grains' walls are taken to scatter every phonon. The conductivity in grains includes 0.21 W/(m K) of tunnelling, which was calculated again with the walls' scattering added to the modes' widths. The values by axis within one grain include tunnelling.", "Tunnelling isn't calculated again for the mean values without four-phonon scattering and with one isotope of each element, but is held at 0.21 W/(m K).", "By the fitted force constants, the lowest optical mode at Γ is 87 cm⁻¹, moving the atoms mostly along c, with 58% of its kinetic energy on Ag, 27% on Cu and 10% on O; and the lowest mode of the waves that double the cell, at q = (1/2, 0, 1/2), is 53 cm⁻¹, with 57% of its kinetic energy on Ag, 22% on O and 11% on Cu. A mode can be low because its atoms are heavy, so these shares needn't show which atom is held most loosely.", "A separate calculation of its harmonic spectrum, by frozen waves, found no imaginary mode at its own wavevectors.", "The remaining notes are on the crystal's structure and ground state.", "Another structure of this formula, a measured one (COD 4332531) in space group P2_1/c, lies 28 meV per atom below the crystal.", "Without a U, the gap in r²SCAN of a compound with moments on an open d shell can be several times too narrow."]}, "run_times": {"this_property": ["Drawing of randomly displaced supercells: 2 s on 4 vCPUs (Intel Xeon).", "r²SCAN single point, 54 runs (spin-polarised): from 18 s (84 atoms, 6 k-points) to 3.9 min (140 atoms, 12 k-points) on 16 vCPUs, summing to 72 min.", "PBEsol+U single point, 2 runs (28 atoms, 3×3×3 k-mesh, spin-polarised): 28 to 31 s each on 4 vCPUs (Intel Xeon).", "PBEsol+U single point, 2 runs (28 atoms, spin-polarised): 28 s (128 k-points) and 41 s (5×5×5 k-mesh) on 16 vCPUs (Intel Xeon).", "PBEsol+U search for the lowest filling of the orbitals (28 atoms, 2×2×2 k-mesh, spin-polarised, light settings): 20 s on 4 vCPUs (Intel Xeon).", "PBEsol+U relaxation (28 atoms, 4×4×4 k-mesh, spin-polarised, 7 steps): 21 s on 16 vCPUs (AMD EPYC).", "PBEsol+U single point with band energies, 2 runs (28 atoms, 5×5×5 k-mesh, spin-polarised): 23 s (bands at 23 k-points) and 29 s (bands at 63 k-points) on 16 vCPUs (AMD EPYC).", "PBEsol+U DFPT permittivity and Born charges with their ground state (28 atoms, 5×5×5 k-mesh, further k-points of its own for the field's response, spin-polarised): 5.3 min on 16 vCPUs (Intel Xeon).", "phono3py and FourPhonon, phonon Boltzmann transport with three-phonon scattering and randomly sampled four-phonon processes, after a fit of force constants to given forces (7 atoms, 1,458 three-phonon q-points): 3.6 min on 16 vCPUs (Intel Xeon).", "Together these used 22 vCPU-hours."]}}